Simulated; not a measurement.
{"formula": "GdB2", "space_group": "P6/mmm", "property": "electric field gradients and quadrupole couplings", "method": {"name": "r²SCAN", "program": "dft", "known_error": "In our tests on 74 crystals, none a known magnet or with a U, 83 quadrupole couplings lay typically 10% from the measured ones, but small ones can be far off, and in four salts with nearly degenerate d orbitals Fe's Mössbauer splittings were mostly 1.6 to 3 times too large."}, "notes": ["The gradients are for atoms at rest. Vzz is the tensor's principal value of largest size. A coupling is the size of eQVzz/h, for the isotope's tabulated quadrupole moment Q (Stone, IAEA, INDC(NDS)-0833, 2021).", "Spin–orbit coupling is left out, which can move the gradients at and beside Gd. In our tests it moved some heavy elements' by next to nothing, and Bi's in Bi₂Se₃ by over half.", "The gradient at Gd is less sure than the known error says: in our tests on three metals, Gd's was 0.4 to 1.6 times the measured one.", "The gradients are those of the magnetic state, whose order, uneven filling of the orbitals or slight distortion can give a site a gradient or an asymmetry that the structure's symmetry forbids. Where it makes a site's atoms differ, the largest is given. An NQR line leaves out the hyperfine field of that order, which would split it.", "The remaining notes are on the crystal's structure and ground state.", "The measured crystal that matches it was made under high pressure, and may be only metastable at normal pressure.", "r²SCAN can choose the wrong magnetic order in a metal."], "caution": "Some of these results are doubtful; see the notes after them.", "values": {"sites": {"Gd": {"Vzz_1e21_V_per_m2": -7.59, "asymmetry": 0.0, "isotope": "155Gd", "quadrupole_coupling_size_MHz": 233, "highest_NQR_line_MHz": 117}, "B": {"Vzz_1e21_V_per_m2": 0.48, "asymmetry": 0.0, "Vzz_axis": "along c", "isotope": "11B", "quadrupole_coupling_size_MHz": 0.468, "highest_NQR_line_MHz": 0.234}}}, "structure": {"cell": {"a": 3.296, "c": 3.966}, "sites": [["Gd", "1a", 0, 0, 0], ["B", "2d", "1/3", "2/3", 0.5]], "relaxed_in": "r²SCAN", "starting_structure": "a measured one from the Crystallography Open Database"}, "ground_state": {"method": "r²SCAN", "program": "dft", "energy_above_hull_meV_per_atom": 64, "magnetic_order": "ferromagnetic"}, "notes_on_the_results": {"notes": ["By Löwdin's projections, B's p orbital along the axis of Vzz holds 0.83 electrons, and the two across it 0.83 each on average. These counts move charge from anions to cations, so they compare only between sites with like neighbours, and to about 0.03 electron. In our tests an imbalance of under 0.2 electron followed the gradient poorly.", "At Gd, a coarser mesh of k-points may change the gradient by up to a quarter, or by 0.04 × 10²¹ V/m² where it is small."]}, "run_times": {"this_property": ["r²SCAN single point with electric field gradients (3 atoms, 32,368 k-points, spin-polarised): 28 s on 16 vCPUs (AMD EPYC).", "r²SCAN single point with electric field gradients (3 atoms, 13,125 k-points, spin-polarised): 41 s on 4 vCPUs (AMD EPYC).", "r²SCAN single point (3 atoms, 20×20×20 k-mesh, spin-polarised): 40 s on 4 vCPUs (AMD EPYC).", "Together these used 13 vCPU-minutes."]}}